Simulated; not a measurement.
{"formula": "Tl3VSe4", "space_group": "I-43m", "property": "refractive index and optical absorption", "method": {"name": "r²SCAN+rVV10 by independent particles, moved to HSE06's gap, without excitons, local fields, phonons or spin–orbit coupling", "program": "dft", "known_error": "In our tests on 54 crystals with direct gaps over 1.2 eV, it missed the refractive index measured below the gap by 3% on average, while Abbe numbers were about a quarter too high, and absorption near the edge was often only half the measured."}, "notes": ["If p, d or f levels of Tl form a band edge, spin–orbit coupling mixes them, which can brighten a weak or forbidden transition, though not one that parity forbids.", "The onsets share the error of HSE06's gap. We have no test on such crystals, and in our tests on other compounds of early transition metals HSE06 was usually wider than the measured gap, mostly an edge of absorption, by 0.4 to 1.0 eV.", "The remaining notes are on the crystal's structure and ground state.", "The gap in r²SCAN+rVV10 is typically 20 to 30% too narrow, by our tests."], "caution": "Some of these results are doubtful; see the notes after them.", "structure": {"cell": {"a": 7.729}, "sites": [["Tl", "6b", 0, 0.5, 0.5], ["V", "2a", 0, 0, 0], ["Se", "8c", 0.1703, 0.1703, 0.1703]], "relaxed_in": "r²SCAN+rVV10", "starting_structure": "a calculated one from the Materials Project"}, "values": {"refractive_index_at_long_wavelengths": 2.96, "electronic_permittivity": 8.76, "refractive_index_at_589_nm": 3.52, "abbe_number": null, "onset_of_direct_absorption_at_1_per_μm_eV": 2.3, "onset_above_band_gap_eV": 0.0, "onset_of_direct_absorption_at_10_per_μm_eV": 2.65, "direct_absorption_at_589_nm_per_μm": 0, "efficiency_of_an_ideal_solar_cell_0.5_μm_thick_by_direct_absorption_percent": 16.3}, "ground_state": {"method": "r²SCAN+rVV10", "program": "dft", "energy_above_hull_meV_per_atom": 0, "magnetic_order": "none"}, "notes_on_the_results": {"notes": ["Every transition is moved up by 0.54 eV, which makes the least direct gap 2.30 eV, as in HSE06. That is also its band gap.", "The transition across r²SCAN+rVV10's least direct gap, at N, is weak: its Kane energy 2|p|²/m is 0.46 eV, as a mean over polarisations. The first transition at that point whose mean Kane energy is 1 eV or more lies 0.69 eV higher.", "Up to 9 eV, the mean ε₂, smoothed, has peaks of 16 at 3.1 eV and 11 at 4.9 eV.", "The index rises by 0.6875 from 656 to 486 nm, for an Abbe number of 3.7, which doesn't count, since the crystal absorbs at or near those wavelengths.", "Sunlight (AM1.5G) offers 8.9 mA/cm² above the band gap of 2.30 eV, of which a film 500 nm thick on a mirror, with no reflection at its front, absorbs 8.8. With only the radiative loss of a perfect absorber with that gap, a film's efficiency would be 16.3%.", "Spin–orbit coupling, which is left out, narrows the least direct gap by 0.08 eV, and may move the onsets by as much."]}, "run_times": {"this_property": ["HSE06 single point (8 atoms, 4×4×4 k-mesh): 18 s on 16 vCPUs (Intel Xeon).", "r²SCAN+rVV10 single point with independent-particle optics, 2 runs (8 atoms, 5×5×5 k-mesh): 20 s (1 k-point for the optics, 21 empty bands) and 93 s (47 empty bands) on 4 vCPUs (AMD EPYC).", "Together these used 12 vCPU-minutes."]}}